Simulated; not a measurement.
{"formula": "Sc2RuZn", "space_group": "P4/mmm", "property": "plasma frequency and Fermi velocity", "method": {"name": "r²SCAN", "program": "The DFT code and BoltzTraP2 26.3.1", "known_error": "In our tests on 28 metals, its plasma frequencies missed the measured ones by 13% in the median and were mostly too high, most of all in the magnets Fe and FeSn, at 1.7 and 2.6 times the measured."}, "notes": ["BoltzTraP2 interpolated the bands from 660 irreducible k-points. The sums over the Fermi surface are at 300 K, without spin–orbit coupling. The plasma frequency is Drude's, unscreened. All electrons are taken to have one mean free path λ, which isn't calculated. Correlations that make electrons heavier are left out."], "caution": "The crystal's structure or ground state is in some doubt; see the notes after the results.", "structure": {"cell": {"a": 3.268, "c": 6.545}, "sites": [["Sc", "2g", 0, 0, 0.2321], ["Ru", "1c", 0.5, 0.5, 0], ["Zn", "1d", 0.5, 0.5, 0.5]], "relaxed_in": "r²SCAN", "starting_structure": "a calculated one from the Open Quantum Materials Database"}, "values": {"plasma_frequency_eV": 5.28, "rms_fermi_velocity_1e5_m_per_s": 5.71, "resistivity_times_mean_free_path_1e-16_ohm_m2": 10.4, "lowest_plasma_frequency_eV": 5.01, "highest_plasma_frequency_eV": 5.79, "resistivity_times_mean_free_path_along_best_axis_1e-16_ohm_m2": 8.94, "resistivity_times_mean_free_path_along_worst_axis_1e-16_ohm_m2": 11.3}, "ground_state": {"method": "r²SCAN", "program": "dft", "energy_above_hull_meV_per_atom": 0, "magnetic_order": "none"}, "notes_on_the_results": {"notes": ["The plasma frequency is 5.01 eV in the ab plane and 5.79 along c, with a root mean square of 5.28. On their own k-mesh, these sums have 0.57 states per eV and atom at the Fermi level.", "The resistivity times λ is 11.3 × 10⁻¹⁶ Ω m² in the ab plane and 8.94 along c, with a harmonic mean of 10.4.", "The remaining notes are on the crystal's structure and ground state.", "Learned potentials relaxed some other structures of this formula and put them higher, and DFT didn't calculate them, so one may still be lower."]}, "run_times": {"this_property": ["r²SCAN single point with band energies, 5 runs (4 atoms, 576 k-points): from 10 s (bands at 108 k-points) to 22 s (bands at 660 k-points) on 4 vCPUs (AMD EPYC), summing to 86 s.", "BoltzTraP2, band interpolation and Boltzmann transport, 3 runs (4 atoms, 3 bands): from 7 s (108 irreducible k-points) to 9 s (660 irreducible k-points) on 4 vCPUs (Intel Xeon), summing to 23 s.", "Together these used 7.3 vCPU-minutes."]}}